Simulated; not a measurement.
{"formula": "LaEuPd2As2", "space_group": "P-3m1", "property": "orbital make-up of the electronic states", "method": {"name": "r²SCAN, with Löwdin's projections of the states", "program": "our DFT code", "known_error": "In our tests on 61 crystals, our DFT code and VASP agreed within 0.05 eV on a centre and 1 point on a share nine times in ten, but another choice of orbitals often changes a share by 10 to 60% of itself, and typically moves a centre by 0.1 eV, or by 0.3 for an early metal's d and 0.7 for a metal's p."}, "notes": ["Our DFT code projects the states on free atoms' orbitals, made orthogonal by Löwdin's method, and our own script averages over energy, so counts and shares are approximate.", "A shell's centre is the mean energy of the middle 80% of its filled states, over all its element's atoms, and its marks are the means around their 10% and 90% points. Its count includes its share of the bonds, so a formally empty shell has one too.", "Energies are from the Fermi level, and states are counted down to −12 eV, or −17 for La 5d, Eu 5d, As 4s and As 4p. A shell may have gaps between its marks, so its centre is a mean and needn't be a level. Weight in a distant band can pull a mark far out, and the centre too.", "Densities of states are of both spins, and are converged to about 5%, except beside narrow peaks and in dips. Those at the Fermi level are averaged over about 0.1 eV, so beside a steep edge they take in its tail.", "The rest of the states lies in shells that aren't named, such as most elements' outer s, or in no orbital, as between the atoms. Most metals' empty p shells aren't projected on, so their neighbours' counts and shares take in part of that weight.", "The d shells of La and Eu are wide enough to take in part of the neighbours' states, so their weight in the filled states and at the Fermi level can be too high.", "The f shell of La is empty in the free atom, so its count is mixed in from other states, and its weight in the filled states and at the Fermi level depends much on the projection.", "These states are calculated without spin–orbit coupling, which would split Eu 4f.", "The remaining notes are on the crystal's structure and ground state.", "r²SCAN puts Eu's filled 4f levels too high, which narrows the gap of a compound of divalent Eu or closes it, and its volume can be 5% too small. It also binds trivalent Eu too weakly, by about 0.6 eV for each Eu atom beyond its usual error, in our test against measurement.", "r²SCAN can choose the wrong magnetic order in a metal."], "caution": "The crystal's structure or ground state is in some doubt; see the notes after the results.", "values": {"filled_shells": {"La 5d": {"electrons_per_atom": 1.9, "centre_eV": -2.59, "lower_mark_eV": null, "upper_mark_eV": -0.6}, "La 4f": {"electrons_per_atom": 0.2, "centre_eV": -1.73, "lower_mark_eV": -4.6, "upper_mark_eV": -0.4}, "Eu 5d": {"electrons_per_atom": 1.6, "centre_eV": null, "lower_mark_eV": null, "upper_mark_eV": -0.6}, "Eu 4f": {"electrons_per_atom": 6.8, "centre_eV": -0.33, "lower_mark_eV": -0.6, "upper_mark_eV": -0.1}, "Pd 4d": {"electrons_per_atom": 9.3, "centre_eV": -3.05, "lower_mark_eV": -4.5, "upper_mark_eV": -1.4}, "As 4s": {"electrons_per_atom": 1.5, "centre_eV": -10.96, "lower_mark_eV": -11.2, "upper_mark_eV": -7.8}, "As 4p": {"electrons_per_atom": 3.8, "centre_eV": -2.82, "lower_mark_eV": -4.8, "upper_mark_eV": -0.6}}, "states_at_the_fermi_level_per_eV_per_atom": 0.64, "mean_states_per_eV_per_atom_in_ranges_from_the_fermi_level": {"−1.5 to 0 eV": 1.42, "−0.3 to 0 eV": 1.86, "0 to 0.3 eV": 0.34, "0 to 1.5 eV": 0.37}, "shares_at_the_fermi_level_percent": {"Eu 4f": 62, "As 4p": 14, "Pd 4d": 11, "La 5d": 6, "Eu 5d": 4, "La 4f": 1, "the rest": 2}, "states_at_the_fermi_level_per_eV_per_atom_of_its_element": {"La 5d": 0.23, "La 4f": 0.038, "Eu 5d": 0.16, "Eu 4f": 2.4, "Pd 4d": 0.2, "As 4s": 0.008, "As 4p": 0.26}}, "structure": {"cell": {"a": 4.348, "c": 8.182}, "sites": [["La", "1a", 0, 0, 0], ["Eu", "1b", 0, 0, 0.5], ["Pd", "2d", "1/3", "2/3", 0.2533], ["As", "2d", "1/3", "2/3", 0.7533]], "relaxed_in": "r²SCAN", "starting_structure": "a calculated one from the Open Quantum Materials Database"}, "ground_state": {"method": "r²SCAN", "program": "our DFT code", "energy_above_hull_meV_per_atom": 0, "magnetic_order": "antiferromagnetic", "kind_of_order_is_decided_in_this_method": false}, "notes_on_the_results": {"notes": ["Part of Eu 5d lies far down, among the s bands, which pull its lower mark down to −9.6 eV, and can pull its centre too, which comes out at −3.05 eV, so neither is given as a value.", "Part of La 5d lies far down, among the s bands, which pull its lower mark down to −7.8 eV, so that isn't given as a value.", "Within 1.5 eV of the Fermi level the density of states, per eV and atom and averaged over about 0.1 eV, is highest (3.19) at −0.30 eV. It stays above half of that from −0.53 to −0.12 eV. Within 1.5 eV of the Fermi level it is lowest (0.10) at +0.60 eV.", "The remaining notes are on the crystal's structure and ground state.", "The magnetic order is undecided, since the lowest states are too close to rank with confidence."]}, "run_times": {"this_property": ["Our DFT code, r²SCAN single point with density of states (12 atoms, 200 k-points, 1,080-point k-mesh for the density of states, spin-polarised): 1.8 min on 16 vCPUs (Intel Xeon)."]}}